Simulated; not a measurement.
{"formula": "Sr2NiPtIn4", "space_group": "Amm2", "property": "electric field gradients and quadrupole couplings", "method": {"name": "r²SCAN", "program": "our DFT code", "known_error": "These runs use's own PAW data, which differ from the ground state's."}, "notes": ["The gradients are for atoms at rest. Vzz is the tensor's principal value of largest size. A coupling is the size of eQVzz/h, for the isotope's tabulated quadrupole moment Q (Stone, IAEA, INDC(NDS)-0833, 2021). A site's number counts its element's sites in the structure's order.", "Spin–orbit coupling is left out, which can move the gradients at and beside Pt and In. In our tests it moved some heavy elements' by next to nothing, and Bi's in Bi₂Se₃ by over half.", "We haven't compared a gradient at Pt with measurement, so the known error doesn't cover it."], "caution": "Some of these results are doubtful; see the notes after them.", "structure": {"cell": {"a": 7.843, "b": 4.43, "c": 11.09}, "sites": [["Sr", "2a", 0, 0, 0], ["Sr", "2b", 0.5, 0, 0.1117], ["Ni", "2a", 0, 0, 0.2754], ["Pt", "2b", 0.5, 0, 0.8327], ["In", "4c", 0.1879, 0, 0.7116], ["In", "4c", 0.2961, 0, 0.3944]], "relaxed_in": "r²SCAN", "starting_structure": "a calculated one from the Open Quantum Materials Database"}, "values": {"sites": {"Sr1": {"Vzz_1e21_V_per_m2": 5.88, "asymmetry": 0.58, "isotope": "87Sr", "quadrupole_coupling_size_MHz": 43.4, "highest_NQR_line_MHz": 7.03}, "Sr2": {"Vzz_1e21_V_per_m2": 5.72, "asymmetry": 0.94, "isotope": "87Sr", "quadrupole_coupling_size_MHz": 42.2, "highest_NQR_line_MHz": 6.51}, "Ni": {"Vzz_1e21_V_per_m2": -2.09, "asymmetry": 0.11, "isotope": "61Ni", "quadrupole_coupling_size_MHz": 8.19, "highest_NQR_line_MHz": 4.11}, "Pt": {"Vzz_1e21_V_per_m2": 17.2, "asymmetry": 0.25, "Vzz_axis": "along c (towards a neighbouring Sr)"}, "In1": {"Vzz_1e21_V_per_m2": 10.3, "asymmetry": 0.01, "isotope": "115In", "quadrupole_coupling_size_MHz": 193, "highest_NQR_line_MHz": 32.1}, "In2": {"Vzz_1e21_V_per_m2": 10.2, "asymmetry": 0.48, "isotope": "115In", "quadrupole_coupling_size_MHz": 190, "highest_NQR_line_MHz": 31.1}}}, "ground_state": {"method": "r²SCAN", "program": "our DFT code", "energy_above_hull_meV_per_atom": 30, "magnetic_order": "none"}, "notes_on_the_results": {"notes": ["By Löwdin's projections in our DFT code, Pt's d orbitals hold 9.12 electrons, and dxy + dx²−y² − (dxz + dyz)/2 − dz² is −0.07, with z along the axis of Vzz. These counts move charge from anions to cations, so they compare only between sites with like neighbours, and to about 0.03 electron. A positive imbalance makes Vzz more positive, but uneven p orbitals, which aren't counted, often outweigh it.", "The gradient at Pt is what is left of large parts that cancel.", "The gradient at Ni is less sure than the known error says. In our repeats of gradients over 0.3 × 10²¹ V/m² that passed our other checks, our DFT code's and VASP's sizes differed by over a quarter at 17 of 48 sites of Ni, against 4% of the sites of most other elements.", "At Sr1, Sr2, Ni, In1 and In2, a coarser mesh of k-points may change the gradient by up to a quarter, or by 0.04 × 10²¹ V/m² where it is small.", "Where the asymmetry is near 1, Vzz's sign and axis say little."]}, "run_times": {"this_property": ["Our DFT code, r²SCAN single point with electric field gradients (8 atoms, 2,160 k-points): 4.2 min on 4 vCPUs (Intel Xeon).", "Our DFT code, r²SCAN single point with electric field gradients on a coarser k-mesh as a check (8 atoms, 960 k-points): 49 s on 4 vCPUs (Intel Xeon).", "Our DFT code, r²SCAN single point (8 atoms, 540 k-points): 64 s on 4 vCPUs (AMD EPYC).", "Together these used 25 vCPU-minutes."]}}